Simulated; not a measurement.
{"formula": "NbGe2", "space_group": "P6_222", "property": "dilute substitutional solute", "of": {"solute": "Ga"}, "method": {"name": "r²SCAN supercell, relaxed in a fixed cell and corrected for its strain", "program": "dft", "known_error": "In pure non-magnetic metals, plain r²SCAN missed 22 measured heats of solution by 0.13 eV on average and up to 0.5, 32 changes of volume by 0.6 Å³ and up to 3.8, with transition metals' the worst, and 18 bindings with a vacancy by 0.07 eV and up to 0.2, and all three heats at saturation were 0.3 to 0.7 eV too high; no compound was checked."}, "notes": ["One atom of Ga took the place of one of Ge or Nb in a supercell of 72 atoms that repeats every 10.0 Å, and the atoms were relaxed in the fixed cell. Each of two unlike sites was calculated."], "caution": "Some of these results are doubtful; see the notes after them.", "structure": {"cell": {"a": 4.979, "c": 6.776}, "sites": [["Nb", "3c", 0.5, 0, 0], ["Ge", "6i", 0.1633, 0.3266, 0]], "relaxed_in": "r²SCAN", "starting_structure": "a calculated one from the Materials Project"}, "values": {"replaces": "Ge", "heat_of_solution_from_its_element_eV": -0.26, "chemical_potential_of_the_replaced_atom_for_that_heat_from_its_element_eV": -0.07, "heat_of_solution_at_saturation_eV": -0.07, "change_of_volume_Å3_per_solute_atom": 0.2}, "ground_state": {"method": "r²SCAN", "program": "dft", "energy_above_hull_meV_per_atom": 0, "magnetic_order": "none"}, "notes_on_the_results": {"notes": ["Its heat of solution on Ge is −0.26 eV, counted from α-Ga (space group Cmce), so dissolving it gives off heat. That is for the growth of the host that favours the solute most, with a chemical potential, counted from the element at 0 K, of −0.07 eV for Ge, in equilibrium with solid Nb₅Ge₃ from Alexandria. The heat would be 2.76 eV on Nb, in the growth that favours each. So those differences needn't be site preferences. The Ga prefers the site of Ge to that of Nb by 3.15 eV where the host is grown poorest in Ge, and the site of Ge to that of Nb by 2.94 eV where it is poorest in Nb. At saturation the heat on Ge is −0.07 eV, with chemical potentials, counted from the elements at 0 K, of −0.18 eV for Ga and −0.07 eV for Ge, in equilibrium with solid Nb₅Ge₃ from Alexandria and solid NbGa₃ from the Materials Project. That heat depends on how stable solid Nb₅Ge₃ really is, for which only a predicted structure was used. With little or no cost even then, it may dissolve far beyond the dilute limit, or form a compound that isn't listed.", "With the Ga on Ge, relaxing moves the nearest atoms: 5 Ge by 0.04 Å inwards on average; 5 Nb by 0.03 Å outwards. The Ga ends 0.02 Å off the site, and as nearest neighbours has 5 Ge at 2.63 to 2.85 Å and 5 Nb at 2.72 to 2.91 Å. By the cell's stress and the host's bulk modulus, each atom of Ga would hardly change the crystal's volume, by 0.2 Å³. This state has no moments, and no run started with one on the solute.", "On Nb the Ga would change the volume by +5.8 Å³, ends 0.60 Å off the site, and has 7 Ge at 2.57 to 2.88 Å and 2 Nb at 2.99 Å.", "No site between the atoms was calculated. Each cell was relaxed again after the Ga had been pushed 0.3 Å off its place, so that no symmetry could hold it. That lowered the cell's energy by 0.05 eV for the lone Ga on Nb, and the results above are for that form. A lower form may still have been missed. Zero-point motion and the entropy of vibrations are left out."]}, "run_times": {"this_property": ["Choice of a supercell: 3 s on 16 vCPUs (AMD EPYC).", "r²SCAN single point, 3 runs (9 atoms, 1,440 k-points): 25 to 30 s each on 4 vCPUs (AMD EPYC), summing to 81 s.", "r²SCAN single point, 6 runs (72 atoms): from 82 s (18 k-points, spin-polarised) to 8.1 min (180 k-points) on 16 vCPUs (AMD EPYC), summing to 21 min.", "r²SCAN relaxation in a fixed cell, 7 runs (72 atoms, 18 k-points): from 49 s (4 steps) to 1.9 min (6 steps) on 16 vCPUs (AMD EPYC), summing to 9.0 min.", "Together these used 8.2 vCPU-hours.", "Its runs, timed or not, include those on the perfect crystal, but not any shared ones behind its elements' energies and its competing phases."]}}